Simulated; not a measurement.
{"formula": "IrCuAu", "space_group": "P4/nmm", "property": "optical response and colour of a metal", "method": {"name": "r²SCAN", "program": "dft", "known_error": "In our tests on 21 metals, its reflectance near 633 nm missed the measured one by 4 percentage points in the median, but by 19 to 28 in copper, TiN and AuAl₂, and in an earlier test by 38 in VN."}, "notes": ["The spectrum is that of independent particles, without local fields or spin–orbit coupling. The free electrons' damping isn't calculated, but taken as 0.1 eV. The transitions between bands are smeared by 0.1 eV, and their lifetimes, which would smooth peaks and dips, are left out.", "A reflectance is a flat surface's at normal incidence, and the colour is that of its mirror reflection in daylight. They and ε are means over polarisations. The film is free-standing and has that mean ε, and the sunlight is AM1.5G. The sphere is far smaller than the wavelength, and a value for a range is a mean over photon energy.", "r²SCAN puts the filled d bands of Cu and Au too high, so any transitions from them begin too low, in a true metal by some tenths of an eV.", "The lowest plasmon is taken as the first energy at which ε₁ rises through zero with an ε₂ under 2, or under 5 if that zero is sharp."], "values": {"unscreened_plasma_energy_of_free_electrons_eV": 5.34, "least_unscreened_plasma_energy_over_polarisations_eV": 4.14, "polarisation_of_plasmon_and_onset": "across c", "lowest_plasmon_eV": null, "interband_onset_eV": null, "reflectance_percent": {"450 nm": 66, "550 nm": 70, "633 nm": 70, "650 nm": 71}, "permittivity_at_633_nm": {"ε1": -15, "ε2": 28}, "interband_ε2": {"0.5 eV": 73, "0.75 eV": 67, "1 eV": 61, "1.25 eV": 61, "1.5 eV": 49, "2 eV": 27, "3 eV": 13, "5 eV": 5.8}, "plasmonic_quality_−ε1/ε2_at_633_nm": 0.55, "colour_CIELAB": {"L*": 86, "a*": -1, "b*": 3, "C*": 3}, "sunlight_absorbed_by_an_opaque_piece_percent": 30, "daylight_through_a_10_nm_film_percent": 16, "width_of_hyperbolic_range_eV": 0.0, "absorption_of_a_small_sphere_in_water_um2_per_um3": {"400 to 700 nm": 13, "700 to 1350 nm": 2.6}, "mean_interband_ε2_from_800_to_2500_nm": 63}, "structure": {"origin_choice": 2, "cell": {"a": 2.753, "c": 11.478}, "sites": [["Ir", "2c", 0.25, 0.25, 0.0775], ["Cu", "2c", 0.25, 0.25, 0.7651], ["Au", "2c", 0.25, 0.25, 0.3999]], "relaxed_in": "r²SCAN", "starting_structure": "a calculated one from the Alexandria database"}, "ground_state": {"method": "r²SCAN", "program": "dft", "energy_above_hull_meV_per_atom": 63, "magnetic_order": "none"}, "notes_on_the_results": {"notes": ["The free electrons' plasma energy is 5.34 eV (5.8 across c and 4.1 along c). The plasmon is given for light polarised across c, where the crystal conducts best. That polarisation's ε₁ first rises through zero at 0.90 eV, but with an ε₂ of 52 that is too damped to count as a plasmon. That polarisation has no plasmon up to 24 eV.", "Up to 8 eV, the mean ε₂ of the transitions between bands has a local peak of 76 at 0.6 eV. For light polarised across c, the ε₂ of the transitions between bands is already over 1 at 0.3 eV, the lowest energy that is looked at, so no onset is given.", "At 633 nm, depending on the polarisation, it reflects 72% across c and 64% along c, a contrast of 8 points.", "The absorption of a small sphere of it in water has no strong, clear peak between 0.5 and 5 eV, but rises to 88 μm² per μm³ by 5 eV. The sphere's plasmon needs ε₁ near −3.5 and a small ε₂.", "From 0.91 eV to 1.20 eV, ε₁ is negative for one polarisation and positive for another, and that is the widest of several such stretches. But to count as hyperbolic it has to be larger in size than ε₂ in both, and no such range is 0.05 eV wide. Within that stretch it comes nearest at 1.04 eV, where ε is 13 + 59i across c and −23 + 78i along c."]}, "run_times": {"this_property": ["r²SCAN single point with independent-particle optics (6 atoms, 676 k-points, 338-point k-mesh for the optics, 94 bands, k·p interpolation between the k-points): 70 s on 4 vCPUs (AMD EPYC)."]}}